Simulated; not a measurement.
{"material": "amorphous SiO₂/largely crystalline HfO₂ with an oxide layer of 75% Lu and 25% Ho", "family": "dipole layers between amorphous silica and largely crystalline hafnia", "design": {"dopant": "Ho", "codopant": "Lu", "share": 75}, "added_cations_1e14_per_cm2": {"Ho": 1.81, "Lu": 5.44}, "method": "Learned potentials made this structure. NEP89 quenched the two films, and PET-MAD relaxed them, and then, with every mass set to 25 u, melted the middle of the stack at 5000 K, held it at 3200 K for 4.5 ps, cooled it to 1400 K in 9 ps and then to 100 K, and relaxed it. r²SCAN in our DFT code at 500 eV (PAW, Γ point, dipole correction) then relaxed it for up to 12 steps, towards 0.12 eV/Å. Atoms tagged 0 stayed where the potentials put them, and those tagged 2 moved as one body. The undoped stacks' and crystalline oxides' values were calculated beforehand in our DFT code, with the same PAW files. A threshold shift is the vacuum step of a blank, which is the same stack with a layer of HfO₂, less this stack's. The learned potential is poor for open 4f shells, so it melted Y in place of Ho, and only the DFT relaxation tells the two apart. There Ho is trivalent, with its 4f electrons held in the core, so their levels are left out of the gap.", "check_against_measurements": "This method missed its check: for six elements, differences between mean shifts were 0.32 V off, where 0.25 was allowed and predicting no change gives 0.44. That supports a large change's direction, and not its size. The other quantities are unchecked. No measured shift was compared for Ho. No measured shift was compared for Lu.", "limits": "There is no silicon channel, gate metal or fixed charge, and the layer was put at the interface by hand. The potentials have no explicit long-range electrostatics. PET-MAD's energies favour large dipoles more than r²SCAN's do, so it probably exaggerates differences between layers. The slab's free faces can set its gap. The melt's height is fixed by an assumed volume for each oxide, which the added thickness mostly repeats.", "note": "This is one small glass. Its step scatters from glass to glass by 0.6 to 1.2 V, depending on the layer, so only the mean of many is a prediction. A state's shares are as our DFT code divides it among the atoms, and another division would give other shares.", "caution": "Some of these results are doubtful; see the notes after them.", "zero_of_the_shifts": "The blank only adds HfO₂ to HfO₂, which should shift nothing, yet its vacuum step lies 0.26 ± 0.05 V from that of the stack with no layer, for an unknown cause. So the zero of these shifts is unsure by about that much, and those from the blank were mostly more negative than the measured ones. This layer's mean shift is negative from the blank and positive from the stack with no layer, so the calculation doesn't show which way it moves a threshold.", "threshold_shift_of_all_cells_V": {"mean": -0.136, "standard_error": 0.077, "cells": 128, "mean_from_the_stack_with_no_layer": 0.129}, "r2SCAN": {"vacuum_step_hafnia_less_silica_eV": -2.314, "slab_gap_eV": 3.851, "highest_filled_state_shares": {"O": 0.9, "Si": 0.01, "Hf": 0.01, "Ho": 0.01, "Lu": 0.07}, "lowest_empty_state_shares": {"O": 0.39, "Si": 0.0, "Hf": 0.61, "Ho": 0.0, "Lu": 0.0}, "threshold_shift_V": 0.456, "largest_force_left_eV_per_angstrom": 0.091, "dopants": {"Ho": {"effective_coordination_number": 5.54, "oxygen_bond_angstrom": 2.286, "share_of_its_oxygens_on_Si": 0.38, "share_of_its_oxygens_on_Hf": 0.54}, "Lu": {"effective_coordination_number": 5.1, "oxygen_bond_angstrom": 2.199, "share_of_its_oxygens_on_Si": 0.58, "share_of_its_oxygens_on_Hf": 0.42}}, "Si_O_Si_bridges": 39, "oxygens_on_one_Si": 18, "O_O_bonds": 0}, "structure_from_the_learned_potentials": {"cell_angstrom": [10.5, 10.5, 29.0], "elements": "O O Si O Si O O O O O Si Si O O O O O O O Si O O Si O O O O O Si O O O O Si O Si O Si O O Si O O O Si O O O Si O Si Si Si Si Si O O O O O O O O O Si Si Si Si O Si O Si Hf O O O Hf Hf O O O O O O Hf Hf O O O O O O O O O O O O O O O Hf Hf O O Hf Hf O O Hf Hf O O O Hf O O Hf Hf Hf O Hf O O O O O Hf O O Hf Hf O Hf O O O O Hf Hf O O Hf Hf Ho Lu O O Lu O Ho Lu O O O O Lu O Lu O O O Lu O", "tags": "00010011011110000011101100110101000001010110010010111111110011111000000011221221212122212111122122222211211112222122112211212112221121111212111211111111111111111111", "positions_angstrom": [[3.497, 2.172, 6.185], [4.709, 10.22, 8.512], [0.591, 2.062, 8.547], [7.464, 2.591, 9.04], [2.102, 1.363, 6.195], [1.678, 7.81, 5.087], [0.867, 1.971, 10.159], [4.467, 6.211, 10.418], [9.574, 1.588, 8.203], [8.476, 0.739, 10.532], [6.093, 3.394, 9.084], [9.388, 4.069, 13.05], [5.678, 3.713, 10.569], [1.025, 2.388, 5.53], [9.637, 4.157, 6.278], [4.038, 8.484, 5.739], [7.383, 0.137, 8.154], [5.687, 0.768, 6.345], [4.422, 8.8, 10.554], [5.101, 3.474, 14.352], [0.061, 6.005, 10.109], [10.448, 8.305, 8.82], [4.42, 10.388, 10.116], [8.021, 6.35, 16.032], [1.365, 6.654, 7.468], [8.922, 6.267, 7.898], [8.318, 7.236, 10.309], [2.3, 7.658, 9.759], [2.509, 8.99, 5.845], [9.701, 7.657, 12.517], [2.26, 10.498, 5.32], [3.052, 0.669, 10.351], [4.19, 7.248, 8.116], [8.236, 1.189, 9.022], [9.948, 6.637, 5.552], [6.011, 10.142, 7.486], [7.526, 5.428, 5.858], [3.94, 7.501, 9.693], [5.747, 3.474, 6.26], [4.866, 10.112, 13.556], [4.978, 2.168, 6.799], [1.488, 8.705, 12.439], [9.156, 2.58, 12.408], [4.911, 2.234, 8.442], [9.001, 5.64, 6.407], [8.583, 5.256, 12.233], [5.216, 6.1, 6.22], [1.629, 1.094, 7.744], [8.762, 1.029, 12.091], [0.963, 3.523, 7.907], [2.214, 9.331, 16.681], [9.563, 6.917, 9.25], [5.798, 0.661, 12.728], [2.195, 1.83, 11.151], [8.34, 6.867, 11.898], [6.192, 3.958, 15.434], [8.89, 4.063, 14.598], [2.128, 1.396, 12.707], [6.573, 4.87, 8.313], [2.074, 9.091, 7.398], [7.402, 0.648, 12.937], [5.514, 0.585, 11.125], [9.915, 10.462, 12.426], [5.248, 2.066, 13.48], [0.02, 9.1, 13.036], [6.244, 4.941, 6.706], [4.938, 7.596, 6.748], [1.471, 7.997, 8.393], [6.199, 8.6, 7.02], [1.042, 6.544, 5.869], [1.518, 5.007, 5.585], [0.704, 3.779, 6.304], [9.841, 8.792, 19.722], [4.576, 5.161, 20.353], [6.301, 6.52, 22.098], [9.801, 3.997, 21.908], [6.249, 4.159, 19.761], [8.051, 5.405, 22.39], [8.047, 9.284, 23.844], [8.031, 10.392, 20.296], [6.301, 3.996, 21.906], [6.715, 4.914, 17.949], [2.8, 6.52, 22.099], [5.314, 4.685, 13.273], [4.55, 5.406, 22.39], [1.049, 0.157, 22.376], [8.054, 6.845, 23.91], [10.018, 2.227, 18.896], [9.8, 1.277, 22.09], [0.796, 5.397, 16.342], [1.434, 7.974, 16.98], [3.54, 3.369, 14.811], [2.993, 5.92, 12.66], [4.548, 9.285, 23.848], [4.551, 6.844, 23.913], [8.018, 5.305, 20.243], [6.298, 9.248, 21.894], [4.549, 4.031, 23.859], [9.801, 6.523, 22.088], [4.548, 1.589, 23.904], [9.801, 9.251, 21.892], [6.301, 7.995, 23.48], [4.232, 4.646, 11.538], [4.701, 7.821, 19.952], [2.8, 9.246, 21.894], [7.817, 6.638, 18.185], [9.506, 3.936, 19.791], [2.408, 2.202, 18.879], [4.557, 0.849, 16.228], [1.049, 5.405, 22.389], [9.801, 7.993, 23.475], [1.051, 4.031, 23.861], [1.05, 1.589, 23.906], [4.8, 2.965, 19.137], [2.8, 7.994, 23.481], [2.8, 1.272, 22.088], [9.671, 10.203, 18.297], [8.015, 4.043, 16.408], [9.8, 2.739, 23.488], [6.3, 2.738, 23.486], [4.444, 10.392, 20.197], [0.913, 0.94, 18.563], [8.049, 4.031, 23.862], [2.999, 9.374, 15.264], [2.799, 3.996, 21.905], [7.999, 7.897, 19.866], [8.004, 2.181, 16.92], [4.549, 0.156, 22.374], [1.046, 6.844, 23.91], [6.3, 1.272, 22.092], [8.127, 1.103, 18.593], [3.028, 4.026, 19.665], [8.05, 1.589, 23.908], [3.043, 8.74, 19.908], [1.122, 10.289, 20.164], [2.809, 5.339, 18.266], [1.227, 7.716, 19.694], [1.049, 9.284, 23.846], [1.002, 6.121, 18.2], [8.05, 0.159, 22.375], [6.338, 0.12, 18.265], [6.443, 8.063, 17.794], [6.291, 9.081, 19.714], [2.8, 2.738, 23.484], [5.281, 9.274, 16.205], [3.329, 1.027, 14.448], [0.914, 4.831, 19.991], [9.347, 4.813, 18.0], [4.358, 1.12, 18.308], [0.446, 4.571, 13.037], [10.209, 7.307, 15.64], [3.24, 7.964, 13.617], [7.728, 2.721, 19.772], [3.382, 9.416, 17.896], [4.951, 7.488, 14.943], [9.711, 7.406, 18.054], [1.889, 4.893, 14.591], [2.873, 3.317, 11.123], [6.471, 6.208, 14.434], [10.297, 9.15, 14.613], [1.507, 0.291, 16.767], [1.483, 6.92, 14.338], [1.046, 6.486, 11.864], [7.09, 7.292, 12.779]]}, "structure_after_r2SCAN": {"cell_angstrom": [10.5, 10.5, 29.0], "elements": "O O Si O Si O O O O O Si Si O O O O O O O Si O O Si O O O O O Si O O O O Si O Si O Si O O Si O O O Si O O O Si O Si Si Si Si Si O O O O O O O O O Si Si Si Si O Si O Si Hf O O O Hf Hf O O O O O O Hf Hf O O O O O O O O O O O O O O O Hf Hf O O Hf Hf O O Hf Hf O O O Hf O O Hf Hf Hf O Hf O O O O O Hf O O Hf Hf O Hf O O O O Hf Hf O O Hf Hf Ho Lu O O Lu O Ho Lu O O O O Lu O Lu O O O Lu O", "tags": "00010011011110000011101100110101000001010110010010111111110011111000000011221221212122212111122122222211211112222122112211212112221121111212111211111111111111111111", "positions_angstrom": [[3.497, 2.172, 6.185], [4.709, 10.22, 8.512], [0.591, 2.062, 8.547], [7.48, 2.594, 9.049], [2.102, 1.363, 6.195], [1.678, 7.81, 5.087], [0.832, 1.923, 10.151], [4.446, 6.141, 10.367], [9.574, 1.588, 8.203], [8.431, 0.65, 10.504], [6.106, 3.387, 9.071], [9.323, 4.037, 12.899], [5.716, 3.689, 10.568], [1.025, 2.388, 5.53], [9.637, 4.157, 6.278], [4.038, 8.484, 5.739], [7.383, 0.137, 8.154], [5.687, 0.768, 6.345], [4.418, 8.736, 10.556], [5.023, 3.36, 14.257], [-0.005, 5.971, 10.07], [10.448, 8.305, 8.82], [4.401, 10.324, 10.105], [7.948, 6.245, 15.845], [1.365, 6.654, 7.468], [8.922, 6.267, 7.898], [8.313, 7.305, 10.283], [2.288, 7.612, 9.758], [2.509, 8.99, 5.845], [9.678, 7.612, 12.541], [2.26, 10.498, 5.32], [3.003, 0.545, 10.356], [4.19, 7.248, 8.116], [8.236, 1.189, 9.022], [9.948, 6.637, 5.552], [6.011, 10.142, 7.486], [7.526, 5.428, 5.858], [3.926, 7.451, 9.682], [5.747, 3.474, 6.26], [4.864, 9.998, 13.515], [4.978, 2.168, 6.799], [1.461, 8.681, 12.322], [9.09, 2.553, 12.263], [4.911, 2.234, 8.442], [9.001, 5.64, 6.407], [8.501, 5.255, 12.149], [5.216, 6.1, 6.22], [1.629, 1.094, 7.744], [8.722, 0.982, 12.044], [0.963, 3.523, 7.907], [2.076, 9.187, 16.47], [9.542, 6.938, 9.228], [5.779, 0.568, 12.693], [2.155, 1.732, 11.112], [8.313, 6.88, 11.85], [6.136, 3.814, 15.318], [8.811, 3.99, 14.437], [2.02, 1.325, 12.662], [6.573, 4.87, 8.313], [2.074, 9.091, 7.398], [7.379, 0.602, 12.918], [5.495, 0.527, 11.096], [9.883, 10.436, 12.404], [5.167, 1.957, 13.4], [0.028, 9.083, 12.982], [6.244, 4.941, 6.706], [4.938, 7.596, 6.748], [1.471, 7.997, 8.393], [6.199, 8.6, 7.02], [1.042, 6.544, 5.869], [1.518, 5.007, 5.585], [0.704, 3.779, 6.304], [9.684, 8.636, 19.484], [4.403, 4.991, 20.121], [6.129, 6.327, 21.867], [9.629, 3.804, 21.677], [6.088, 4.011, 19.519], [7.878, 5.212, 22.159], [7.874, 9.091, 23.612], [7.882, 10.228, 20.066], [6.128, 3.803, 21.675], [6.631, 4.775, 17.738], [2.628, 6.326, 21.868], [5.238, 4.578, 13.191], [4.378, 5.213, 22.159], [0.877, -0.036, 22.144], [7.881, 6.652, 23.679], [9.874, 2.049, 18.746], [9.627, 1.084, 21.859], [0.613, 5.288, 16.102], [1.29, 7.841, 16.788], [3.466, 3.262, 14.718], [2.954, 5.828, 12.543], [4.376, 9.092, 23.616], [4.378, 6.651, 23.682], [7.858, 5.128, 20.038], [6.125, 9.055, 21.663], [4.376, 3.838, 23.628], [9.628, 6.329, 21.857], [4.376, 1.396, 23.673], [9.628, 9.058, 21.661], [6.129, 7.802, 23.249], [4.192, 4.553, 11.448], [4.541, 7.655, 19.731], [2.628, 9.053, 21.662], [7.673, 6.525, 17.939], [9.342, 3.761, 19.589], [2.245, 2.017, 18.709], [4.474, 0.738, 16.085], [0.877, 5.212, 22.158], [9.628, 7.8, 23.244], [0.879, 3.838, 23.63], [0.877, 1.396, 23.675], [4.643, 2.847, 18.846], [2.628, 7.801, 23.25], [2.627, 1.079, 21.857], [9.518, 10.048, 18.055], [7.963, 3.902, 16.227], [9.628, 2.545, 23.257], [6.127, 2.545, 23.255], [4.29, 10.216, 19.988], [0.75, 0.768, 18.337], [7.876, 3.838, 23.631], [2.943, 9.235, 15.104], [2.626, 3.802, 21.674], [7.841, 7.741, 19.642], [8.0, 2.033, 16.691], [4.376, -0.037, 22.143], [0.873, 6.651, 23.679], [6.127, 1.079, 21.861], [7.977, 0.951, 18.36], [2.858, 3.865, 19.424], [7.877, 1.396, 23.677], [2.876, 8.552, 19.675], [0.955, 10.109, 19.928], [2.602, 5.141, 18.007], [1.057, 7.529, 19.49], [0.876, 9.091, 23.615], [0.791, 5.937, 17.992], [7.877, -0.034, 22.144], [6.197, -0.031, 18.047], [6.278, 7.928, 17.58], [6.13, 8.921, 19.487], [2.628, 2.545, 23.253], [5.161, 9.156, 16.015], [3.228, 0.928, 14.361], [0.756, 4.668, 19.803], [9.281, 4.691, 17.826], [4.194, 0.962, 18.134], [0.379, 4.526, 12.896], [10.13, 7.198, 15.404], [3.254, 7.88, 13.433], [7.551, 2.563, 19.527], [3.235, 9.269, 17.698], [4.888, 7.357, 14.79], [9.564, 7.288, 17.821], [1.839, 4.816, 14.441], [2.89, 3.181, 11.059], [6.42, 6.097, 14.276], [10.383, 9.124, 14.567], [1.419, 0.179, 16.542], [1.46, 6.849, 14.184], [1.019, 6.463, 11.774], [7.058, 7.315, 12.722]]}, "notes_on_the_results": {"known_limit": "Where our DFT code holds a lanthanide's 4f shell in the core, it uses pslibrary's PAW files with an added f projector. That projector was set by agreement with VASP, so a repeat in VASP isn't wholly independent. "}, "run_times": ["melt and quench of 2 cells with the learned potential PET-MAD, 64 runs (164 atoms): 2,231 to 6,120 s each on 4 vCPUs (AMD EPYC, Intel Xeon).", "r²SCAN relaxation in our DFT code, 128 runs (164 atoms): 119 to 1,340 s each on 16 vCPUs (AMD EPYC, Intel Xeon).", "HSE06 single point in our DFT code, 4 runs (164 atoms): 562 to 1,025 s each on 16 vCPUs (AMD EPYC, Intel Xeon)."]}